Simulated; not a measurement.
{"formula": "C4H10O2SSn", "space_group": "Pnma", "property": "effective masses", "method": {"name": "r²SCAN+rVV10 without spin–orbit coupling or phonons, as the bare bands' conductivity masses, averaged over each edge's carriers at 300 K", "program": "The DFT code and BoltzTraP2 26.3.1", "known_error": "We have no test on bands as narrow as its holes', whose masses depend strongly on the functional, and whose real carriers often hop as small polarons, while in our tests the electrons' masses of 12 semiconductors were 8% off HSE06's."}, "notes": ["A carrier's mass is the harmonic mean over directions.", "The distance to the next band is the least at one k-point, among the states within 0.1 eV of the edge.", "Values are capped at 50 mₑ. A heavier mass is only rough, and the interpolation's noise can make it far too light.", "The remaining notes are on the crystal's structure and ground state.", "The gap in r²SCAN+rVV10 is typically 20 to 30% too narrow, by our tests."], "structure": {"cell": {"a": 9.514, "b": 7.633, "c": 10.673}, "sites": [["Sn", "4c", 0.0906, 0.25, 0.1854], ["H", "4c", 0.2214, 0.25, 0.6091], ["H", "4c", 0.1759, 0.25, 0.9286], ["H", "8d", -0.0141, 0.0836, 0.8353], ["H", "8d", 0.0486, 0.0015, 0.6886], ["H", "8d", 0.1222, 0.1342, 0.4944], ["H", "8d", 0.1312, 0.5645, 0.2944], ["C", "4c", 0.1865, 0.25, 0.5121], ["C", "4c", 0.3087, 0.25, 0.4239], ["C", "8d", 0.0406, 0.5071, 0.2476], ["O", "4c", 0.2892, 0.25, 0.3068], ["O", "4c", 0.4328, 0.25, 0.4681], ["S", "4c", 0.2707, 0.25, 0.022]], "relaxed_in": "r²SCAN+rVV10", "starting_structure": "a measured one from the Crystallography Open Database"}, "values": {"electron_mass_mₑ": 0.59, "electron_masses_by_direction_mₑ": {"along b": 0.48, "along c": 0.66, "along a": 0.68}, "electron_density_of_states_mass_mₑ": 0.58, "effective_density_of_conduction_states_at_300_K_per_cm3": 1.1e+19, "conduction_bottom_at": "Γ", "distance_to_the_next_conduction_band_eV": 0.28, "hole_mass_mₑ": 3.7, "hole_masses_by_direction_mₑ": {"along b": 1.6, "along c": 6.6, "along a": "over 50"}, "hole_density_of_states_mass_mₑ": 6.3, "effective_density_of_valence_states_at_300_K_per_cm3": 4e+20, "valence_top_at": "Γ", "distance_to_the_next_valence_band_eV": 0.0}, "ground_state": {"method": "r²SCAN+rVV10", "program": "dft", "energy_above_hull_meV_per_atom": 127, "magnetic_order": "none"}, "notes_on_the_results": {"notes": ["Holes, whose edge lies at Γ: 1.58 mₑ along b, 6.57 along c and 68 along a, with a harmonic mean of 3.74. Their density-of-states mass, with all bands and valleys, is 6.32 mₑ. At the edge's own wavevector, the next band lies 0.03 eV lower. Among the states within 0.1 eV of the edge, that vertical distance falls to zero."]}, "run_times": {"this_property": ["r²SCAN+rVV10 single point with band energies, 6 runs (72 atoms, 3×3×3 k-mesh): from 13 s (bands at 4 k-points) to 68 s (bands at 320 k-points) on 16 vCPUs (AMD EPYC), summing to 4.4 min.", "BoltzTraP2, band interpolation and Boltzmann transport (72 atoms, 8 bands, 274 irreducible k-points): 6 s on 4 vCPUs (AMD EPYC).", "Together these used 71 vCPU-minutes."]}}